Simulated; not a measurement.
{"formula": "Ba3NiRuSbO9", "space_group": "P-3m1", "property": "Mössbauer parameters", "of": {"nucleus": "121Sb"}, "method": {"name": "r²SCAN", "program": "dft", "known_error": "In our tests its isomer shifts missed 16 measured ones by 0.5 mm/s on average, and its quadrupole couplings missed 83 measured ones of various elements, three of them Sb's, by 10% in the median."}, "notes": ["Those differ slightly, which adds to the error of any difference between the runs, and can by itself fail a check.", "The parameters are for atoms at rest. Velocities are for the γ ray of 37.13 keV. They are calculated without the U, on the structure and in the magnetic order that r²SCAN+U gave. The coupling is eQVzz, for the ground level's tabulated quadrupole moment Q of −543 mb (Stone, IAEA, INDC(NDS)-0833, 2021).", "The hyperfine field rests on the calculated magnetic order, leaves out its orbital and dipolar parts, and isn't given as a value. At Sb in Pd₂MnSb it was 15% too large (Phys. Rev. C 13, OSTI 7362589).", "The isomer shift is against InSb, from the density at the nucleus by a straight line that is fitted to the measured shifts of 16 sites. In our tests that line put InSb itself at +0.47 mm/s, and not at zero. How well it ranks similar crystals hasn't been tested.", "Spin–orbit coupling is left out, which can move the gradients at and beside Sb. In our tests it moved some heavy elements' by next to nothing, and Bi's in Bi₂Se₃ by over half.", "The gradients are those of the magnetic state, whose order, uneven filling of the orbitals or slight distortion can give a site a gradient or an asymmetry that the structure's symmetry forbids.", "The remaining notes are on the crystal's structure and ground state.", "The magnetic orders were compared without spin–orbit coupling, which is strong on Ru, and can change which is lowest.", "r²SCAN+U can choose the wrong magnetic order, or give one to a crystal that really has none."], "caution": "The crystal's structure or ground state is in some doubt; see the notes after the results.", "structure": {"cell": {"a": 5.808, "c": 14.293}, "sites": [["Ba", "2c", 0, 0, 0.2498], ["Ba", "2d", "1/3", "2/3", 0.0865], ["Ba", "2d", "1/3", "2/3", 0.4081], ["Ni", "1a", 0, 0, 0], ["Ni", "1b", 0, 0, 0.5], ["Ru", "2d", "1/3", "2/3", 0.6485], ["Sb", "2d", "1/3", "2/3", 0.8445], ["O", "6i", 0.1711, 0.8289, 0.5812], ["O", "6i", 0.1686, 0.8314, 0.9146], ["O", "6i", 0.4827, 0.5173, 0.7464]], "relaxed_in": "r²SCAN+U (U = 2.4 eV on Ni)", "starting_structure": "a calculated one from the Materials Project"}, "values": {"sites": {"Sb": {"isomer_shift_mm_per_s": 7.6, "quadrupole_coupling_mm_per_s": -0.41, "Vzz_1e21_V_per_m2": 0.94, "asymmetry": 0.73, "Vzz_axis": "at 39° to its shortest bond (to O)", "contact_hyperfine_field_T": null}}}, "ground_state": {"method": "r²SCAN+U", "program": "dft", "energy_above_hull_meV_per_atom": 0, "magnetic_order": "antiferromagnetic"}, "notes_on_the_results": {"notes": ["At Sb the calculation gives a contact hyperfine field of size 1.4 T.", "By Löwdin's projections, Sb's valence shell holds 0.96 s and 1.83 p electrons, of which the p orbital along the axis of Vzz holds 0.61 electrons, and the two across it 0.61 each on average. These counts move charge from anions to cations, so they compare only between sites with like neighbours, and to about 0.03 electron. In our tests an imbalance of under 0.2 electron followed the gradient poorly. In a few test crystals an s electron was worth about −19 mm/s of shift, and a p electron +1.", "The remaining notes are on the crystal's structure and ground state.", "In its magnetic order, a distortion shifts atoms by up to 0.09 Å, which is averaged out in the structure that is given.", "The crystal has moments on Ru, which has no U, and in our tests on such compounds the gap in r²SCAN+U was typically a third of HSE06's."]}, "run_times": {"this_property": ["r²SCAN single point, 2 runs (60 atoms, spin-polarised): 25 s (12 k-points) and 94 s (48 k-points) on 16 vCPUs (AMD EPYC).", "r²SCAN single point with electric field gradients (60 atoms, 48 k-points, spin-polarised): 4.0 min on 16 vCPUs (AMD EPYC).", "r²SCAN single point (60 atoms, 48 k-points, spin-polarised): 3.4 min on 16 vCPUs (AMD EPYC).", "Together these used 2.5 vCPU-hours."]}}